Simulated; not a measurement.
{"formula": "Sc4Co7Ge6", "space_group": "Im-3m", "property": "phonon-limited electrical resistivity", "method": {"name": "An attempt at harmonic phonons and their coupling to each spin's electrons by linear response in PBEsol, without spin–orbit coupling", "program": "dft", "known_error": "It leaves out magnons and disorder of the spins, and in our tests it gave 0.24 to 0.79 times the measured resistivities of seven magnets that are ordered at 300 K, and Fe's current a polarisation of 21%, against 77% measured in a film (arXiv:2412.20531)."}, "notes": ["It's in PBEsol since the DFT code's linear response in r²SCAN doesn't take magnets.", "The remaining notes are on the crystal's structure and ground state.", "r²SCAN can give a metal moments that are too large, or that the real one lacks, and can choose the wrong order."], "caution": "The crystal's structure or ground state is in some doubt; see the notes after the results.", "structure": {"cell": {"a": 7.806}, "sites": [["Sc", "8c", 0.25, 0.25, 0.25], ["Co", "2a", 0, 0, 0], ["Co", "12d", 0.25, 0, 0.5], ["Ge", "12e", 0.3155, 0, 0]], "relaxed_in": "r²SCAN", "starting_structure": "a calculated one from the Materials Project"}, "values": {"resistivity_300K_microohm_cm": null}, "ground_state": {"method": "r²SCAN", "program": "dft", "energy_above_hull_meV_per_atom": 0, "magnetic_order": "antiferromagnetic"}, "notes_on_the_results": {"notes": ["No value is given. PBEsol loses its moments, so the response would be of another state than the ground state's.", "The remaining notes are on the crystal's structure and ground state.", "A non-collinear magnetic order, of which none was calculated, is likely to be lower.", "In its magnetic order, a distortion strains the crystal by up to 0.2%, which is averaged out in the structure that is given."]}, "run_times": {"this_property": ["PBEsol single point, 2 runs (34 atoms): 38 s (256 k-points) and 67 s (3×3×3 k-mesh, spin-polarised) on 4 vCPUs (AMD EPYC).", "PBEsol single point (34 atoms, 256 k-points, spin-polarised): 50 s on 16 vCPUs (AMD EPYC).", "PBEsol relaxation (34 atoms, 5×5×5 k-mesh, 8 steps): 2.4 min on 16 vCPUs (Intel Xeon).", "Together these used 58 vCPU-minutes."]}}